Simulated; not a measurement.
{"formula": "TaV4W3", "space_group": "Pmmm", "property": "electric field gradients and quadrupole couplings", "method": {"name": "r²SCAN", "program": "dft", "known_error": "In our tests on 74 crystals, 83 quadrupole couplings of various elements lay typically 10% from the measured ones, and within 25% four times in five, though small ones can be far off."}, "notes": ["The gradients are for atoms at rest. Vzz is the tensor's principal value of largest size. A coupling is the size of eQVzz/h, for the isotope's tabulated quadrupole moment Q (Stone, IAEA, INDC(NDS)-0833, 2021). A site's number counts its element's sites in the structure's order.", "Spin–orbit coupling is left out, which can move the gradients at and beside Ta and W. In our tests it moved some heavy elements' by next to nothing, and Bi's in Bi₂Se₃ by over half.", "We haven't compared a gradient at W1 with measurement, so the known error doesn't cover it."], "caution": "Some of these results are doubtful; see the notes after them.", "structure": {"cell": {"a": 3.081, "b": 4.389, "c": 8.705}, "sites": [["Ta", "1a", 0, 0, 0], ["V", "1f", 0.5, 0.5, 0], ["V", "1h", 0.5, 0.5, 0.5], ["V", "2s", 0.5, 0, 0.2577], ["W", "1c", 0, 0, 0.5], ["W", "2r", 0, 0.5, 0.2501]], "relaxed_in": "r²SCAN", "starting_structure": "a calculated one from the Alexandria database"}, "values": {"sites": {"Ta": {"Vzz_1e21_V_per_m2": 3.89, "asymmetry": 0.36, "isotope": "181Ta", "quadrupole_coupling_size_MHz": 298, "highest_NQR_line_MHz": 63.0}, "V1": {"Vzz_1e21_V_per_m2": 1.98, "asymmetry": 0.41, "Vzz_axis": "along b", "isotope": "51V", "quadrupole_coupling_size_MHz": 2.49, "highest_NQR_line_MHz": 0.524}, "V2": {"Vzz_1e21_V_per_m2": 0.6, "asymmetry": 0.13, "Vzz_axis": "along a", "isotope": "51V", "quadrupole_coupling_size_MHz": 0.752, "highest_NQR_line_MHz": 0.161}, "V3": {"Vzz_1e21_V_per_m2": 0.7, "asymmetry": 0.85, "Vzz_axis": "along c", "isotope": "51V", "quadrupole_coupling_size_MHz": 0.877, "highest_NQR_line_MHz": 0.174}, "W1": {"Vzz_1e21_V_per_m2": 2.98, "asymmetry": 0.64}, "W2": {"Vzz_1e21_V_per_m2": null}}}, "ground_state": {"method": "r²SCAN", "program": "dft", "energy_above_hull_meV_per_atom": 73, "magnetic_order": "none"}, "notes_on_the_results": {"notes": ["In 10²¹ V/m², Vzz comes out as −0.55 (asymmetry 0.02) at W2. That isn't given as a value, since it changes much with the k-points.", "At V3, a coarser mesh of k-points changes the gradient by 6%.", "By Löwdin's projections, V1's d orbitals hold 4.01 electrons, and dxy + dx²−y² − (dxz + dyz)/2 − dz² is −0.03, with z along the axis of Vzz; V2's d orbitals hold 3.96 electrons, and dxy + dx²−y² − (dxz + dyz)/2 − dz² is +0.02, with z along the axis of Vzz; V3's d orbitals hold 3.98 electrons, and dxy + dx²−y² − (dxz + dyz)/2 − dz² is −0.02, with z along the axis of Vzz. These counts move charge from anions to cations, so they compare only between sites with like neighbours, and to about 0.03 electron. A positive imbalance makes Vzz more positive, but uneven p orbitals, which aren't counted, often outweigh it.", "At Ta and W1, a coarser mesh of k-points may change the gradient by up to a quarter, or by 0.04 × 10²¹ V/m² where it is small.", "Where the asymmetry is near 1, Vzz's sign and axis say little."]}, "run_times": {"this_property": ["r²SCAN single point with electric field gradients, 2 runs (8 atoms): 19 s (1,584 k-points) and 38 s (3,328 k-points) on 16 vCPUs (Intel Xeon).", "r²SCAN single point (8 atoms, 704 k-points): 19 s on 4 vCPUs (AMD EPYC).", "Together these used 16 vCPU-minutes."]}}